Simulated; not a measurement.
{"series": "the passivants of one O vacancy (at O101, a vacancy of O) in a stack of amorphous Al₂O₃ on amorphous In₃GaZn₂O₈, by the passivant", "what_changes": "the passivant", "about": "These values are gathered from the members' own records, and the series may have further members that aren't given here. A pair of members is compared in the methods that have both. The methods disagree on it if two put it in opposite orders, each by more than any stated margin, and it's otherwise too close to tell if one is within that margin. Signs are counted likewise. A percentage is null where the mean size is within the margin. Agreement between methods doesn't show that they're right.", "quantities": [{"quantity": "the binding energy against the free atoms or radicals, in eV, with the Fermi level at mid-gap in amorphous In₃GaZn₂O₈", "methods_and_checks": ["Plane-wave PAW DFT, with waves that fade out about a cutoff of 510 eV and end at 561, the one k-point (¼, ¼, ¼) and 0.01 eV of Gaussian smearing. The meta-GGA r²SCAN and the screened hybrid HSE06 each relaxed all the atoms, at a fixed lattice. The learned potential PET-MAD proposed the forms. Each defect is in its lowest held charge, and a group such as OH is whole unless a note says otherwise. A layer's band edges are calculated apart, in the same functional on a k-mesh, and lined up by the potential at its inner atoms. They are the bulk material's, and lack a thin layer's confinement, though a monolayer's are those of the lone sheet. A crystal's have r²SCAN's shift from spin–orbit coupling, which nothing else has, and a glass's lie in the tails of its bands. Against 10 measured activation energies of H₂'s reaction with dangling bonds and of the H's loss, with zero-point terms, HSE06 was 0.35 eV off on average (16% of their size). That missed our marks, but beat predicting no change between like cases. The others' mean misses were: HISS 0.36 eV (17%), r²SCAN 0.39 eV (18%). At the Si and Ge of a channel, its barriers counted from H₂ in the gas were on average 0.33 eV too low (21%), and its energies to free an H atom 0.48 eV too high (18%). Some of the measured barriers count from H₂ dissolved in the oxide, which could move that first error by 0.1 eV (6%) either way. Those are all in Si, SiGe, SiC or SiO₂, and no other material's, passivant's or step's energy was checked. r²SCAN's anharmonic X–H stretches were on average 2.6% from 12 measured ones, some of them on free surfaces. That failed our check, as it did no better between like cases than predicting no change. Against 10 measured levels of dangling bonds at Si and SiC under SiO₂, HSE06 was 0.58 eV off on average (28% of the gap). That failed our check, as it did no better between like cases than predicting no change. On Si its +1/0 levels were on average 0.31 eV too low (28%), and its 0/−1 levels 0.13 eV too high (12%). On SiC those of a C adatom over a second-layer C, which may not be the measured centre, were 2.01 eV too high (62%). Against 46 measured levels of main-group defects in bulk crystals, placed in the middle of such stacks' channels, HSE06 gave a value for 43, and was 0.13 eV off on average (7% of the gap). That missed our marks, but beat predicting no change between like cases. Against 24 measured levels of transition metals placed likewise, HSE06 was 0.18 eV off on average (13% of the gap). That passed our check. Against 9 measured levels in insulators, which are less surely assigned, HSE06 gave a value for 7, and was 0.54 eV off on average (8% of the insulator's calculated gap), mostly too low. That missed our marks, but beat predicting no change between like cases. Against 36 measured valence offsets at insulators, HSE06 was 0.73 eV off on average (36% of their size), mostly too low. That missed our marks, but beat predicting no change between like cases. HSE06's isotropic hyperfine couplings were a median of 22% from 9 measured ones. That missed our marks, but beat predicting no change between like cases."], "members": [{"member": "F", "note": "At mid-gap HSE06 has the charge +2 when bare, and +1 with the passivant. Bare: In r²SCAN charge +2 lies 1.17 eV lower, by its relaxation alone, once the defect has moved to a site nearby, which isn't counted here. ", "HSE06": 4.54, "HISS": 4.79, "r²SCAN": 5.21}, {"member": "H", "note": "At mid-gap HSE06 has the charge +2 when bare, and +3 with the passivant. In HSE06's charge +3 the passivant has left the vacancy's neighbours, and bonds only to O216. The vacancy has itself moved or spread, so that charge's energies and levels include a rearrangement. In HSE06's charge +1 the passivated vacancy has moved or spread, by the test that the bare one has. Such a charge's energies and levels include that rearrangement. This site's other passivants may count from the higher form, so their energies needn't compare with these. Bare: In HSE06's charge +2 the form given has rebonded, so that the defect left the site at which it was made, or spread into the glass. A level to a charge that stayed includes that rearrangement, which needn't be undone when the carrier returns. Bare: In r²SCAN charge +2 lies 0.64 eV lower, by its relaxation alone, once the defect has moved in another way, which isn't counted here. With the passivant: In HSE06 these atoms have left their sites in the clean stack, by up to 2.3 Å: in charge +3 and +1, O216. The energies and levels of such a charge include that rearrangement.", "HSE06": 4.42, "HISS": 4.47, "r²SCAN": 4.11}], "agreement": {"margin": 0.05, "all methods": {"on_each_member's_sign": {"agree": 2, "disagree": 0}, "on_each_pair's_order": {"agree": 1, "disagree": 0}}, "HISS against HSE06": {"on_each_member's_sign": {"agree": 2, "disagree": 0}, "on_each_pair's_order": {"agree": 1, "disagree": 0}, "mean_difference": 0.15, "mean_absolute_difference_as_percent_of_the_mean_size": 3.3, "mean_absolute_difference_in_changes_between_members_as_percent_of_their_mean_size": 166.7}, "r²SCAN against HSE06": {"on_each_member's_sign": {"agree": 2, "disagree": 0}, "on_each_pair's_order": {"agree": 1, "disagree": 0}, "mean_difference": 0.18, "mean_absolute_difference_as_percent_of_the_mean_size": 10.9, "mean_absolute_difference_in_changes_between_members_as_percent_of_their_mean_size": 816.7}}}, {"quantity": "the energy that passivation takes up, in eV, with atoms exchanged with their elements and the Fermi level at mid-gap in amorphous In₃GaZn₂O₈", "methods_and_checks": ["Plane-wave PAW DFT, with waves that fade out about a cutoff of 510 eV and end at 561, the one k-point (¼, ¼, ¼) and 0.01 eV of Gaussian smearing. The meta-GGA r²SCAN and the screened hybrid HSE06 each relaxed all the atoms, at a fixed lattice. The learned potential PET-MAD proposed the forms. Each defect is in its lowest held charge, and a group such as OH is whole unless a note says otherwise. A layer's band edges are calculated apart, in the same functional on a k-mesh, and lined up by the potential at its inner atoms. They are the bulk material's, and lack a thin layer's confinement, though a monolayer's are those of the lone sheet. A crystal's have r²SCAN's shift from spin–orbit coupling, which nothing else has, and a glass's lie in the tails of its bands. Against 10 measured activation energies of H₂'s reaction with dangling bonds and of the H's loss, with zero-point terms, HSE06 was 0.35 eV off on average (16% of their size). That missed our marks, but beat predicting no change between like cases. The others' mean misses were: HISS 0.36 eV (17%), r²SCAN 0.39 eV (18%). At the Si and Ge of a channel, its barriers counted from H₂ in the gas were on average 0.33 eV too low (21%), and its energies to free an H atom 0.48 eV too high (18%). Some of the measured barriers count from H₂ dissolved in the oxide, which could move that first error by 0.1 eV (6%) either way. Those are all in Si, SiGe, SiC or SiO₂, and no other material's, passivant's or step's energy was checked. r²SCAN's anharmonic X–H stretches were on average 2.6% from 12 measured ones, some of them on free surfaces. That failed our check, as it did no better between like cases than predicting no change. Against 10 measured levels of dangling bonds at Si and SiC under SiO₂, HSE06 was 0.58 eV off on average (28% of the gap). That failed our check, as it did no better between like cases than predicting no change. On Si its +1/0 levels were on average 0.31 eV too low (28%), and its 0/−1 levels 0.13 eV too high (12%). On SiC those of a C adatom over a second-layer C, which may not be the measured centre, were 2.01 eV too high (62%). Against 46 measured levels of main-group defects in bulk crystals, placed in the middle of such stacks' channels, HSE06 gave a value for 43, and was 0.13 eV off on average (7% of the gap). That missed our marks, but beat predicting no change between like cases. Against 24 measured levels of transition metals placed likewise, HSE06 was 0.18 eV off on average (13% of the gap). That passed our check. Against 9 measured levels in insulators, which are less surely assigned, HSE06 gave a value for 7, and was 0.54 eV off on average (8% of the insulator's calculated gap), mostly too low. That missed our marks, but beat predicting no change between like cases. Against 36 measured valence offsets at insulators, HSE06 was 0.73 eV off on average (36% of their size), mostly too low. That missed our marks, but beat predicting no change between like cases. HSE06's isotropic hyperfine couplings were a median of 22% from 9 measured ones. That missed our marks, but beat predicting no change between like cases."], "members": [{"member": "F", "note": "At mid-gap HSE06 has the charge +2 when bare, and +1 with the passivant. Bare: In r²SCAN charge +2 lies 1.17 eV lower, by its relaxation alone, once the defect has moved to a site nearby, which isn't counted here. ", "HSE06": -3.76, "HISS": -4.14, "r²SCAN": -4.35}, {"member": "H", "note": "At mid-gap HSE06 has the charge +2 when bare, and +3 with the passivant. In HSE06's charge +3 the passivant has left the vacancy's neighbours, and bonds only to O216. The vacancy has itself moved or spread, so that charge's energies and levels include a rearrangement. In HSE06's charge +1 the passivated vacancy has moved or spread, by the test that the bare one has. Such a charge's energies and levels include that rearrangement. This site's other passivants may count from the higher form, so their energies needn't compare with these. Bare: In HSE06's charge +2 the form given has rebonded, so that the defect left the site at which it was made, or spread into the glass. A level to a charge that stayed includes that rearrangement, which needn't be undone when the carrier returns. Bare: In r²SCAN charge +2 lies 0.64 eV lower, by its relaxation alone, once the defect has moved in another way, which isn't counted here. With the passivant: In HSE06 these atoms have left their sites in the clean stack, by up to 2.3 Å: in charge +3 and +1, O216. The energies and levels of such a charge include that rearrangement.", "HSE06": -2.16, "HISS": -2.21, "r²SCAN": -1.78}], "agreement": {"margin": 0.05, "all methods": {"on_each_member's_sign": {"agree": 2, "disagree": 0}, "on_each_pair's_order": {"agree": 1, "disagree": 0}}, "HISS against HSE06": {"on_each_member's_sign": {"agree": 2, "disagree": 0}, "on_each_pair's_order": {"agree": 1, "disagree": 0}, "mean_difference": -0.215, "mean_absolute_difference_as_percent_of_the_mean_size": 7.3, "mean_absolute_difference_in_changes_between_members_as_percent_of_their_mean_size": 20.6}, "r²SCAN against HSE06": {"on_each_member's_sign": {"agree": 2, "disagree": 0}, "on_each_pair's_order": {"agree": 1, "disagree": 0}, "mean_difference": -0.105, "mean_absolute_difference_as_percent_of_the_mean_size": 16.4, "mean_absolute_difference_in_changes_between_members_as_percent_of_their_mean_size": 60.6}}}]}